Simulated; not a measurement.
{"formula": "PdGa", "space_group": "P2_13", "property": "sound speeds, the Debye temperature, and rough estimates of the thermal conductivity", "method": {"name": "Christoffel's equation for sound, starting from the crystal as relaxed in BEEF-vdW", "program": "VASP 6.6.1", "run_in": "BEEF-vdW", "by_quantity": ["Debye temperature, longitudinal speed of sound, transverse speed of sound: BEEF-vdW, from the elastic constants"], "in_general": "The elastic constants, from strained cells in the ground state's own method, give the speeds and the Debye temperature. Cahill's model gives the conductivity of a glass, and Slack's formula a rough one for the crystal, with no scattering calculated and the anharmonicity guessed from Poisson's ratio. In our test on 51 measured crystals, with r²SCAN's elastic constants, Slack's was typically off by a factor of 2.6, either way. The ground state's own program gives the stresses. Our own scripts fit the elastic constants to them, and apply the published formulas."}, "structure": {"cell": {"a": 5.006}, "sites": [["Pd", "4a", 0.3587, 0.3587, 0.3587], ["Ga", "4a", 0.6567, 0.6567, 0.6567]], "relaxed_in": "BEEF-vdW", "starting_structure": "a measured one from the Crystallography Open Database"}, "values": {"longitudinal_sound_speed_of_a_polycrystal_in_km/s": 4.3, "shear_sound_speed_of_a_polycrystal_in_km/s": 2.2, "Debye_mean_of_the_sound_speeds_in_km/s": 2.47, "highest_sound_speed_in_any_direction_in_km/s": 4.34, "lowest_sound_speed_in_any_direction_in_km/s": 2.16, "acoustic_impedance_of_a_polycrystal_in_MRayl": 40.1, "Debye_temperature_from_the_elastic_constants_in_K": 293, "least_lattice_thermal_conductivity_at_300_K_by_Cahill's_model_in_W/(m_K)": 0.72, "lattice_thermal_conductivity_at_300_K_by_Slack's_formula_in_W/(m_K)": null}, "notes_on_the_results": {"notes": ["Sound, from the elastic constants by VASP's BEEF-vdW: in a polycrystal 4.30 km/s lengthwise and 2.20 in shear, from a bulk modulus of 112 GPa, a shear modulus of 45.2 GPa and a density of 9.33 g/cm³. Its acoustic impedance is 40.1 MRayl.", "The three waves' speeds in km/s are 4.34, 2.16 and 2.16 along a. Over all directions they range from 2.16 to 4.34.", "Debye temperature: 293 K, from a mean speed of 2.47 km/s, which is over the single crystal's directions and weights the slowest waves most.", "Cahill's model gives 0.72 W/(m K) at 300 K for the conductivity that its lattice would have as a glass, which is roughly the least that it could have.", "In BEEF-vdW it is a metal, whose electrons carry and scatter heat, so Slack's estimate is left out."]}, "run_times": {"this_calculation": ["The learned potential PET-OMat, finite-difference Hessian to precondition DFT's relaxation, 2 runs (8 atoms): 11 s each on 4 vCPUs (AMD EPYC).", "VASP, BEEF-vdW relaxation in a fixed cell for the elastic constants, 2 runs (8 atoms, 14×14×14 k-mesh, 3 steps): 63 to 67 min each on 16 vCPUs.", "Together these used 35 vCPU-hours."]}}